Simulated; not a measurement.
{"formula": "CaSn4Se5", "space_group": "Immm", "property": "dielectric response", "method": {"name": "r²SCAN perturbation theory for the field, and r²SCAN+rVV10 finite displacements for the vibrations, at 0 K", "program": "dft", "known_error": "In our tests against measurements, in r²SCAN, electronic permittivities were typically 5% off (81 crystals)."}, "notes": ["The values leave out spin–orbit coupling."], "caution": "Some of these results are doubtful; see the notes after them.", "structure": {"cell": {"a": 4.233, "b": 5.978, "c": 21.226}, "sites": [["Ca", "2a", 0, 0, 0], ["Sn", "4i", 0, 0, 0.2006], ["Sn", "4i", 0, 0, 0.4007], ["Se", "2d", 0.5, 0, 0.5], ["Se", "4j", 0.5, 0, 0.0978], ["Se", "4j", 0.5, 0, 0.2999]], "relaxed_in": "r²SCAN+rVV10", "starting_structure": "a calculated one from the Alexandria database"}, "values": {"static_permittivity": null, "electronic_permittivity": null, "ionic_permittivity": null, "refractive_index": null, "principal_refractive_indices": null, "birefringence": null, "reflectance_below_the_gap": null, "electronic_polarisability_Å3_per_formula_unit": null, "static_permittivity_tensor": null, "electronic_permittivity_tensor": null, "born_charges_e": null, "infrared_active_frequencies_cm-1": null, "permittivity_that_each_adds": null, "other_optical_frequencies_cm-1": null, "highest_polar_longitudinal_frequency_cm-1": null}, "ground_state": {"method": "r²SCAN+rVV10", "program": "dft", "energy_above_hull_meV_per_atom": 51, "magnetic_order": "none"}, "notes_on_the_results": {"notes": ["The numbers that follow are only as calculated, and are too unsure to count as results. In r²SCAN+rVV10 the least direct gap is only 0.25 eV, under our limit of 0.3 eV, below which the response to a field may not be converged.", "Electronic permittivity ε∞, with the ions held: 21.06 along a, 30.07 along b and 19.54 along c, with a mean of 23.56. Well below the gap and above the vibrations, the mean gives a refractive index of 4.853, and the birefringence is 1.064. The least direct gap is only 0.25 eV in r²SCAN+rVV10, whose gaps are usually too narrow, so the electronic permittivity and the figures that grow with it may be too large. In our tests r²SCAN's ε∞ was 7% above measurement in GaAs, but 29% in Cu₂O, whose band edge has d states.", "Born charges in e, as means over directions: Ca +2.40 (principal values +1.62, +2.21 and +3.36), Sn1 +5.03 (principal values +4.05, +5.13 and +5.91), Sn2 +5.71 (principal values +5.23, +5.74 and +6.16), Se1 −4.27 (principal values −5.77, −5.36 and −1.69), Se2 −4.76 (principal values −6.20, −4.09 and −3.98), Se3 −5.05 (principal values −5.84, −5.11 and −4.20).", "The static permittivity is too unsure to count as a result. A vibration at Γ is imaginary, at 30i cm⁻¹, so in r²SCAN+rVV10 the crystal would distort, unless zero-point motion or heat holds it. The ions' response holds only at a minimum. Moving the atoms along the vibration at 30i cm⁻¹ would lower the space group to Imm2. From the electrons and the real vibrations alone, the static permittivity would be 1423 along a, 76.9 along b and 118 along c, with a mean of 539. That leaves out a polar vibration that came out imaginary or at zero, so a real crystal's value may be far higher for a field along that vibration's dipole.", "Optical vibrations at Γ, without the longitudinal shift, run from 30i to 197 cm⁻¹, and number 27. Other imaginary ones lie at 14i cm⁻¹. The lowest optical vibration's kinetic energy is 57% Se and 42% Sn, and the highest one's 80% Ca and 14% Se. With the field that a long polar wave brings, the highest frequency in any direction is 208 cm⁻¹, and that vibration's kinetic energy is 77% Ca and 20% Se.", "By site, the lowest vibration's kinetic energy is 54% Se2 and 37% Sn2.", "The remaining notes are on the crystal's structure and ground state.", "In r²SCAN+rVV10, a gap as narrow as this crystal's is often half the real one, or less."]}, "run_times": {"this_property": ["r²SCAN+rVV10 finite-difference Γ-point phonons with their ground state, 2 runs (10 atoms): 3.7 min (200 k-points) and 5.1 min (560 k-points) on 16 vCPUs (Intel Xeon).", "r²SCAN DFPT permittivity and Born charges with their ground state (10 atoms, 200 k-points, 11×11×11 k-mesh for the density and further k-points of its own for the field's response): 6.3 min on 16 vCPUs (Intel Xeon).", "Together these used 4.0 vCPU-hours."]}}